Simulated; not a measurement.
{"formula": "LaAgZn2", "space_group": "Fm-3m", "property": "orbital make-up of the electronic states", "method": {"name": "r²SCAN, with Löwdin's projections of the states", "program": "our DFT code", "known_error": "In our tests on 61 crystals, our DFT code and VASP agreed within 0.05 eV on a centre and 1 point on a share nine times in ten, but another choice of orbitals often changes a share by 10 to 60% of itself, and typically moves a centre by 0.1 eV, or by 0.3 for an early metal's d and 0.7 for a metal's p."}, "notes": ["Our DFT code projects the states on free atoms' orbitals, made orthogonal by Löwdin's method, and our own script averages over energy, so counts and shares are approximate.", "A shell's centre is the mean energy of the middle 80% of its filled states, over all its element's atoms, and its marks are the means around their 10% and 90% points. Its count includes its share of the bonds, so a formally empty shell has one too.", "In our tests against measurement (in arXiv:1505.05245 and arXiv:2007.11150), r²SCAN put the d states of Zn and Cd 1.6 to 3.2 eV too high.", "Energies are from the Fermi level, and states are counted down to −12 eV, or −17 for La 5d and Zn 3d. A shell may have gaps between its marks, so its centre is a mean and needn't be a level. Weight in a distant band can pull a mark far out, and the centre too.", "Densities of states are of both spins, and are converged to about 5%, except beside narrow peaks and in dips. Those at the Fermi level are averaged over about 0.1 eV, so beside a steep edge they take in its tail.", "The rest of the states lies in shells that aren't named, such as most elements' outer s, or in no orbital, as between the atoms. Most metals' empty p shells aren't projected on, so their neighbours' counts and shares take in part of that weight.", "The d shell of La is wide enough to take in part of the neighbours' states, so its weight in the filled states and at the Fermi level can be too high.", "The f shell of La is empty in the free atom, so its count is mixed in from other states, and its weight in the filled states and at the Fermi level depends much on the projection."], "caution": "The crystal's structure or ground state is in some doubt; see the notes after the results.", "values": {"filled_shells": {"La 5d": {"electrons_per_atom": 3.4, "centre_eV": -1.89, "lower_mark_eV": -5.4, "upper_mark_eV": -0.3}, "La 4f": {"electrons_per_atom": 0.2, "centre_eV": -1.56, "lower_mark_eV": -6.0, "upper_mark_eV": -0.2}, "Ag 4d": {"electrons_per_atom": 9.8, "centre_eV": -4.62, "lower_mark_eV": -5.2, "upper_mark_eV": -3.8}, "Zn 3d": {"electrons_per_atom": 9.9, "centre_eV": -7.31, "lower_mark_eV": -7.4, "upper_mark_eV": -7.2}}, "states_at_the_fermi_level_per_eV_per_atom": 0.37, "mean_states_per_eV_per_atom_in_ranges_from_the_fermi_level": {"−1.5 to 0 eV": 0.45, "−0.3 to 0 eV": 0.52, "0 to 0.3 eV": 0.29, "0 to 1.5 eV": 0.38}, "shares_at_the_fermi_level_percent": {"La 5d": 54, "La 4f": 6, "Ag 4d": 4, "Zn 3d": 1, "the rest": 36}, "states_at_the_fermi_level_per_eV_per_atom_of_its_element": {"La 5d": 0.8, "La 4f": 0.085, "Ag 4d": 0.054, "Zn 3d": 0.006}}, "structure": {"cell": {"a": 6.916}, "sites": [["La", "4a", 0, 0, 0], ["Ag", "4b", 0.5, 0.5, 0.5], ["Zn", "8c", 0.25, 0.25, 0.25]], "relaxed_in": "r²SCAN", "starting_structure": "a calculated one from the Alexandria database"}, "ground_state": {"method": "r²SCAN", "program": "our DFT code", "energy_above_hull_meV_per_atom": 88, "magnetic_order": "none"}, "notes_on_the_results": {"notes": ["Within 1.5 eV of the Fermi level the density of states, per eV and atom and averaged over about 0.1 eV, is highest (0.90) at −0.40 eV. It stays above half of that from −0.72 to −0.08 eV. Within 1.5 eV of the Fermi level it is lowest (0.22) at −1.35 eV.", "The remaining notes are on the crystal's structure and ground state.", "Another structure of this formula, one built by analogy with a form of PrAgZn₂, in space group Pnma, lies 78 meV per atom below the crystal."]}, "run_times": {"this_property": ["Our DFT code, r²SCAN single point with density of states (4 atoms, 9×9×9 k-mesh, 17×17×17 k-mesh for the density of states): 17 s on 4 vCPUs (Intel Xeon)."]}}